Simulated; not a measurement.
{"series": "on α-cristobalite SiO₂(101) with 4.9 single silanols per nm²: first ZnL₂ binds at O–H and loses L as HL; and in this step an H atom takes the grafted group's L, as HL", "what_changes": "the ligand L", "about": "These values are gathered from the members' own records, and the series may have further members that aren't given here. A pair of members is compared in the methods that have both. The methods disagree on it if two put it in opposite orders, each by more than any stated margin, and it's otherwise too close to tell if one is within that margin. Signs are counted likewise. A percentage is null where the mean size is within the margin. Agreement between methods doesn't show that they're right.", "quantities": [{"quantity": "the barrier from the lowest earlier minimum on the surface to the saddle, in eV", "methods_and_checks": [{"for": ["Cl"], "about": "Plane-wave PAW DFT on slabs in the DFT code, with no zero-point terms. A learned potential proposed the structures, r²SCAN+rVV10 converged them, and any other method is a single point on those. This sort of step hasn't been checked against measurements. Where 17 of our saddles' energies from the gas were set against experiments, mostly for small molecules on silicon and metals, r²SCAN+rVV10 was off by 0.38 eV on average (70% of their mean size), and too low in 16. On the same structures the error was 0.30 eV (55%) in rev-vdW-DF2, 0.28 eV (51%) in RPBE. RPBE has no dispersion term, so can put a state that dispersion binds, as it does a large adsorbed molecule, far too high. The methods' agreement is therefore also counted without it."}, {"for": ["Me"], "about": "Plane-wave PAW DFT on slabs in the DFT code, with no zero-point terms. A learned potential proposed the structures, r²SCAN+rVV10 converged them, and any other method is a single point on those. This sort of step hasn't been checked against measurements. Where 17 of our saddles' energies from the gas were set against experiments, mostly for small molecules on silicon and metals, r²SCAN+rVV10 was off by 0.38 eV on average (70% of their mean size), and too low in 16. On the same structures the error was 0.30 eV (55%) in rev-vdW-DF2, 0.28 eV (51%) in RPBE. RPBE has no dispersion term, so can put a state that dispersion binds, as it does a large adsorbed molecule, far too high. The methods' agreement is therefore also counted without it. A value “on a cluster” is a hybrid's on the slab, corrected to the named method on a cluster that is cut from it, and so isn't independent of that hybrid's."}], "members": [{"member": "Cl", "note": "Its radical was aimed by rule, with no wider search.", "r²SCAN+rVV10": 0.42, "HSE06-D3(BJ)": 0.5, "rev-vdW-DF2": 0.16, "RPBE": 0.24}, {"member": "Me", "note": "Its radical was aimed by rule.", "r²SCAN+rVV10": 0.39, "CCSD(T) on a cluster": 0.69, "HSE06-D3(BJ)": 0.5, "rev-vdW-DF2": 0.27, "RPBE": 0.41, "ωB97M-V": 0.64}], "agreement": {"margin": 0.03, "all methods but RPBE and CCSD(T) on a cluster": {"on_each_member's_sign": {"agree": 2, "disagree": 0}, "on_each_pair's_order": {"agree": 0, "disagree": 0, "too_close_to_tell": 1}}, "all methods": {"on_each_member's_sign": {"agree": 2, "disagree": 0}, "on_each_pair's_order": {"agree": 0, "disagree": 0, "too_close_to_tell": 1}}, "HSE06-D3(BJ) against r²SCAN+rVV10": {"on_each_member's_sign": {"agree": 2, "disagree": 0}, "on_each_pair's_order": {"agree": 0, "disagree": 0, "too_close_to_tell": 1}, "mean_difference": 0.095, "mean_absolute_difference_as_percent_of_the_mean_size": 23.5, "mean_absolute_difference_in_changes_between_members_as_percent_of_their_mean_size": null}, "rev-vdW-DF2 against r²SCAN+rVV10": {"on_each_member's_sign": {"agree": 2, "disagree": 0}, "on_each_pair's_order": {"agree": 0, "disagree": 0, "too_close_to_tell": 1}, "mean_difference": -0.19, "mean_absolute_difference_as_percent_of_the_mean_size": 46.9, "mean_absolute_difference_in_changes_between_members_as_percent_of_their_mean_size": null}, "RPBE against r²SCAN+rVV10": {"on_each_member's_sign": {"agree": 2, "disagree": 0}, "on_each_pair's_order": {"agree": 0, "disagree": 0, "too_close_to_tell": 1}, "mean_difference": -0.08, "mean_absolute_difference_as_percent_of_the_mean_size": 24.7, "mean_absolute_difference_in_changes_between_members_as_percent_of_their_mean_size": null}}}, {"quantity": "the largest rise on the whole way from the reactants to the products, any desorption included, in eV", "methods_and_checks": [{"for": ["Cl"], "about": "Plane-wave PAW DFT on slabs in the DFT code, with no zero-point terms. A learned potential proposed the structures, r²SCAN+rVV10 converged them, and any other method is a single point on those. This sort of step hasn't been checked against measurements. Where 17 of our saddles' energies from the gas were set against experiments, mostly for small molecules on silicon and metals, r²SCAN+rVV10 was off by 0.38 eV on average (70% of their mean size), and too low in 16. On the same structures the error was 0.30 eV (55%) in rev-vdW-DF2, 0.28 eV (51%) in RPBE. RPBE has no dispersion term, so can put a state that dispersion binds, as it does a large adsorbed molecule, far too high. The methods' agreement is therefore also counted without it."}, {"for": ["Me"], "about": "Plane-wave PAW DFT on slabs in the DFT code, with no zero-point terms. A learned potential proposed the structures, r²SCAN+rVV10 converged them, and any other method is a single point on those. This sort of step hasn't been checked against measurements. Where 17 of our saddles' energies from the gas were set against experiments, mostly for small molecules on silicon and metals, r²SCAN+rVV10 was off by 0.38 eV on average (70% of their mean size), and too low in 16. On the same structures the error was 0.30 eV (55%) in rev-vdW-DF2, 0.28 eV (51%) in RPBE. RPBE has no dispersion term, so can put a state that dispersion binds, as it does a large adsorbed molecule, far too high. The methods' agreement is therefore also counted without it. A value “on a cluster” is a hybrid's on the slab, corrected to the named method on a cluster that is cut from it, and so isn't independent of that hybrid's."}], "members": [{"member": "Cl", "note": "Its radical was aimed by rule, with no wider search.", "r²SCAN+rVV10": 0.57, "HSE06-D3(BJ)": 0.56, "rev-vdW-DF2": 0.54, "RPBE": 0.26, "ωB97M-V": 0.69}, {"member": "Me", "note": "Its radical was aimed by rule.", "r²SCAN+rVV10": 0.39, "CCSD(T) on a cluster": 0.69, "HSE06-D3(BJ)": 0.5, "rev-vdW-DF2": 0.27, "RPBE": 0.45, "ωB97M-V": 0.68}], "agreement": {"margin": 0.03, "all methods but RPBE and CCSD(T) on a cluster": {"on_each_member's_sign": {"agree": 2, "disagree": 0}, "on_each_pair's_order": {"agree": 0, "disagree": 0, "too_close_to_tell": 1}}, "all methods": {"on_each_member's_sign": {"agree": 2, "disagree": 0}, "on_each_pair's_order": {"agree": 0, "disagree": 1}}, "HSE06-D3(BJ) against r²SCAN+rVV10": {"on_each_member's_sign": {"agree": 2, "disagree": 0}, "on_each_pair's_order": {"agree": 1, "disagree": 0}, "mean_difference": 0.05, "mean_absolute_difference_as_percent_of_the_mean_size": 12.5, "mean_absolute_difference_in_changes_between_members_as_percent_of_their_mean_size": 66.7}, "rev-vdW-DF2 against r²SCAN+rVV10": {"on_each_member's_sign": {"agree": 2, "disagree": 0}, "on_each_pair's_order": {"agree": 1, "disagree": 0}, "mean_difference": -0.075, "mean_absolute_difference_as_percent_of_the_mean_size": 15.6, "mean_absolute_difference_in_changes_between_members_as_percent_of_their_mean_size": 50.0}, "ωB97M-V against r²SCAN+rVV10": {"on_each_member's_sign": {"agree": 2, "disagree": 0}, "on_each_pair's_order": {"agree": 0, "disagree": 0, "too_close_to_tell": 1}, "mean_difference": 0.205, "mean_absolute_difference_as_percent_of_the_mean_size": 42.7, "mean_absolute_difference_in_changes_between_members_as_percent_of_their_mean_size": 94.4}, "RPBE against r²SCAN+rVV10": {"on_each_member's_sign": {"agree": 2, "disagree": 0}, "on_each_pair's_order": {"agree": 0, "disagree": 1}, "mean_difference": -0.125, "mean_absolute_difference_as_percent_of_the_mean_size": 38.5, "mean_absolute_difference_in_changes_between_members_as_percent_of_their_mean_size": 205.6}}}, {"quantity": "the saddle's energy from the gas, in eV", "methods_and_checks": [{"for": ["Cl"], "about": "Plane-wave PAW DFT on slabs in the DFT code, with no zero-point terms. A learned potential proposed the structures, r²SCAN+rVV10 converged them, and any other method is a single point on those. This sort of step hasn't been checked against measurements. Where 17 of our saddles' energies from the gas were set against experiments, mostly for small molecules on silicon and metals, r²SCAN+rVV10 was off by 0.38 eV on average (70% of their mean size), and too low in 16. On the same structures the error was 0.30 eV (55%) in rev-vdW-DF2, 0.28 eV (51%) in RPBE. RPBE has no dispersion term, so can put a state that dispersion binds, as it does a large adsorbed molecule, far too high. The methods' agreement is therefore also counted without it."}, {"for": ["Me"], "about": "Plane-wave PAW DFT on slabs in the DFT code, with no zero-point terms. A learned potential proposed the structures, r²SCAN+rVV10 converged them, and any other method is a single point on those. This sort of step hasn't been checked against measurements. Where 17 of our saddles' energies from the gas were set against experiments, mostly for small molecules on silicon and metals, r²SCAN+rVV10 was off by 0.38 eV on average (70% of their mean size), and too low in 16. On the same structures the error was 0.30 eV (55%) in rev-vdW-DF2, 0.28 eV (51%) in RPBE. RPBE has no dispersion term, so can put a state that dispersion binds, as it does a large adsorbed molecule, far too high. The methods' agreement is therefore also counted without it. A value “on a cluster” is a hybrid's on the slab, corrected to the named method on a cluster that is cut from it, and so isn't independent of that hybrid's."}], "members": [{"member": "Cl", "note": "Its radical was aimed by rule, with no wider search.", "r²SCAN+rVV10": 0.38, "HSE06-D3(BJ)": 0.49, "rev-vdW-DF2": 0.12, "RPBE": 0.26, "ωB97M-V": 0.69}, {"member": "Me", "note": "Its radical was aimed by rule.", "r²SCAN+rVV10": 0.36, "CCSD(T) on a cluster": 0.69, "HSE06-D3(BJ)": 0.5, "rev-vdW-DF2": 0.24, "RPBE": 0.45, "ωB97M-V": 0.68}], "agreement": {"margin": 0.03, "all methods but RPBE and CCSD(T) on a cluster": {"on_each_member's_sign": {"agree": 2, "disagree": 0}, "on_each_pair's_order": {"agree": 0, "disagree": 0, "too_close_to_tell": 1}}, "all methods": {"on_each_member's_sign": {"agree": 2, "disagree": 0}, "on_each_pair's_order": {"agree": 0, "disagree": 0, "too_close_to_tell": 1}}, "HSE06-D3(BJ) against r²SCAN+rVV10": {"on_each_member's_sign": {"agree": 2, "disagree": 0}, "on_each_pair's_order": {"agree": 0, "disagree": 0, "too_close_to_tell": 1}, "mean_difference": 0.125, "mean_absolute_difference_as_percent_of_the_mean_size": 33.8, "mean_absolute_difference_in_changes_between_members_as_percent_of_their_mean_size": null}, "rev-vdW-DF2 against r²SCAN+rVV10": {"on_each_member's_sign": {"agree": 2, "disagree": 0}, "on_each_pair's_order": {"agree": 0, "disagree": 0, "too_close_to_tell": 1}, "mean_difference": -0.19, "mean_absolute_difference_as_percent_of_the_mean_size": 51.4, "mean_absolute_difference_in_changes_between_members_as_percent_of_their_mean_size": null}, "ωB97M-V against r²SCAN+rVV10": {"on_each_member's_sign": {"agree": 2, "disagree": 0}, "on_each_pair's_order": {"agree": 0, "disagree": 0, "too_close_to_tell": 1}, "mean_difference": 0.315, "mean_absolute_difference_as_percent_of_the_mean_size": 85.1, "mean_absolute_difference_in_changes_between_members_as_percent_of_their_mean_size": null}, "RPBE against r²SCAN+rVV10": {"on_each_member's_sign": {"agree": 2, "disagree": 0}, "on_each_pair's_order": {"agree": 0, "disagree": 0, "too_close_to_tell": 1}, "mean_difference": -0.015, "mean_absolute_difference_as_percent_of_the_mean_size": 28.4, "mean_absolute_difference_in_changes_between_members_as_percent_of_their_mean_size": null}}}, {"quantity": "the reaction energy, in eV", "methods_and_checks": [{"for": ["Cl"], "about": "Plane-wave PAW DFT on slabs in the DFT code, with no zero-point terms. A learned potential proposed the structures, r²SCAN+rVV10 converged them, and any other method is a single point on those. This sort of step hasn't been checked against measurements. Where 17 of our saddles' energies from the gas were set against experiments, mostly for small molecules on silicon and metals, r²SCAN+rVV10 was off by 0.38 eV on average (70% of their mean size), and too low in 16. On the same structures the error was 0.30 eV (55%) in rev-vdW-DF2, 0.28 eV (51%) in RPBE. RPBE has no dispersion term, so can put a state that dispersion binds, as it does a large adsorbed molecule, far too high. The methods' agreement is therefore also counted without it."}, {"for": ["Me"], "about": "Plane-wave PAW DFT on slabs in the DFT code, with no zero-point terms. A learned potential proposed the structures, r²SCAN+rVV10 converged them, and any other method is a single point on those. This sort of step hasn't been checked against measurements. Where 17 of our saddles' energies from the gas were set against experiments, mostly for small molecules on silicon and metals, r²SCAN+rVV10 was off by 0.38 eV on average (70% of their mean size), and too low in 16. On the same structures the error was 0.30 eV (55%) in rev-vdW-DF2, 0.28 eV (51%) in RPBE. RPBE has no dispersion term, so can put a state that dispersion binds, as it does a large adsorbed molecule, far too high. The methods' agreement is therefore also counted without it. A value “on a cluster” is a hybrid's on the slab, corrected to the named method on a cluster that is cut from it, and so isn't independent of that hybrid's."}], "members": [{"member": "Cl", "note": "Its radical was aimed by rule, with no wider search.", "r²SCAN+rVV10": 0.19, "HSE06-D3(BJ)": 0.21, "rev-vdW-DF2": -0.14, "RPBE": -0.25, "ωB97M-V": 0.17}, {"member": "Me", "note": "Its radical was aimed by rule.", "r²SCAN+rVV10": -1.47, "CCSD(T) on a cluster": -1.36, "HSE06-D3(BJ)": -1.43, "rev-vdW-DF2": -1.58, "RPBE": -1.61, "ωB97M-V": -1.45}], "agreement": {"margin": 0.03, "all methods but RPBE and CCSD(T) on a cluster": {"on_each_member's_sign": {"agree": 1, "disagree": 1}, "on_each_pair's_order": {"agree": 1, "disagree": 0}}, "all methods": {"on_each_member's_sign": {"agree": 1, "disagree": 1}, "on_each_pair's_order": {"agree": 1, "disagree": 0}}, "HSE06-D3(BJ) against r²SCAN+rVV10": {"on_each_member's_sign": {"agree": 2, "disagree": 0}, "on_each_pair's_order": {"agree": 1, "disagree": 0}, "mean_difference": 0.03, "mean_absolute_difference_as_percent_of_the_mean_size": 3.6, "mean_absolute_difference_in_changes_between_members_as_percent_of_their_mean_size": 1.2}, "rev-vdW-DF2 against r²SCAN+rVV10": {"on_each_member's_sign": {"agree": 1, "disagree": 1}, "on_each_pair's_order": {"agree": 1, "disagree": 0}, "mean_difference": -0.22, "mean_absolute_difference_as_percent_of_the_mean_size": 26.5, "mean_absolute_difference_in_changes_between_members_as_percent_of_their_mean_size": 13.3}, "ωB97M-V against r²SCAN+rVV10": {"on_each_member's_sign": {"agree": 2, "disagree": 0}, "on_each_pair's_order": {"agree": 1, "disagree": 0}, "mean_difference": 0.0, "mean_absolute_difference_as_percent_of_the_mean_size": 2.4, "mean_absolute_difference_in_changes_between_members_as_percent_of_their_mean_size": 2.4}, "RPBE against r²SCAN+rVV10": {"on_each_member's_sign": {"agree": 1, "disagree": 1}, "on_each_pair's_order": {"agree": 1, "disagree": 0}, "mean_difference": -0.29, "mean_absolute_difference_as_percent_of_the_mean_size": 34.9, "mean_absolute_difference_in_changes_between_members_as_percent_of_their_mean_size": 18.1}}}]}